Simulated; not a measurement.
{"formula": "BaZn3Sn4O12", "space_group": "Im-3", "property": "electric field gradients and quadrupole couplings", "method": {"name": "r²SCAN", "program": "dft", "known_error": "In our tests on 74 crystals, 83 quadrupole couplings of various elements lay typically 10% from the measured ones, and within 25% four times in five, though small ones can be far off."}, "notes": ["The gradients are for atoms at rest. Vzz is the tensor's principal value of largest size. A coupling is the size of eQVzz/h, for the isotope's tabulated quadrupole moment Q (Stone, IAEA, INDC(NDS)-0833, 2021).", "Spin–orbit coupling is left out, which can move the gradients at and beside Sn. In our tests it moved some heavy elements' by next to nothing, and Bi's in Bi₂Se₃ by over half.", "The remaining notes are on the crystal's structure and ground state.", "The gap of an oxide of Zn, Cd, In or tetravalent Sn in r²SCAN is often half the real one."], "caution": "Some of these results are doubtful; see the notes after them.", "values": {"sites": {"Ba": {"Vzz_1e21_V_per_m2": 0.0}, "Zn": {"Vzz_1e21_V_per_m2": 16.8, "asymmetry": 0.04, "Vzz_axis": "along ⟨100⟩", "isotope": "67Zn", "quadrupole_coupling_size_MHz": 49.5, "highest_NQR_line_MHz": 14.9}, "Sn": {"Vzz_1e21_V_per_m2": 0.44, "asymmetry": 0.0}, "O": {"Vzz_1e21_V_per_m2": -7.92, "asymmetry": 0.93, "isotope": "17O", "quadrupole_coupling_size_MHz": 4.9, "highest_NQR_line_MHz": 1.31}}}, "structure": {"cell": {"a": 7.794}, "sites": [["Ba", "2a", 0, 0, 0], ["Zn", "6b", 0, 0.5, 0.5], ["Sn", "8c", 0.25, 0.25, 0.25], ["O", "24g", 0, 0.1814, 0.3104]], "relaxed_in": "r²SCAN", "starting_structure": "a calculated one from the Alexandria database"}, "ground_state": {"method": "r²SCAN", "program": "dft", "energy_above_hull_meV_per_atom": 79, "magnetic_order": "none"}, "notes_on_the_results": {"notes": ["Among the atoms of Zn, Vzz lies along 3 different directions.", "Where the asymmetry is near 1, Vzz's sign and axis say little."]}, "run_times": {"this_property": ["r²SCAN single point with electric field gradients (20 atoms, 6×6×6 k-mesh): 12 s on 4 vCPUs (AMD EPYC)."]}}